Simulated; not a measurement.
{"formula": "Fe3Co4Ga", "space_group": "P4/mmm", "property": "magnetic moments under pressure", "method": {"name": "r²SCAN, from cells of slightly less and more volume with the shape and atoms relaxed, at 0 K", "program": "dft", "known_error": "In our tests of r²SCAN on three strongly magnetic metals, the net moment's fall with pressure was within 12% of the measured one in two of them, but three times too small in YFe₂, and in 29 crystals whose d ln m/d ln V was 1 or more, another meta-GGA found no magnetic order in half, and typically differed by a factor of two in the rest."}, "notes": ["The remaining notes are on the crystal's structure and ground state.", "r²SCAN can give a metal moments that are too large, or that the real one lacks, and can choose the wrong order."], "structure": {"cell": {"a": 4.016, "c": 5.69}, "sites": [["Fe", "1a", 0, 0, 0], ["Fe", "1b", 0, 0, 0.5], ["Fe", "1c", 0.5, 0.5, 0], ["Co", "4i", 0, 0.5, 0.2435], ["Ga", "1d", 0.5, 0.5, 0.5]], "relaxed_in": "r²SCAN", "starting_structure": "a calculated one from the Alexandria database"}, "values": {"log_moment_slope_with_log_volume": 0.3, "hydrostatic_bulk_modulus_GPa": 205}, "ground_state": {"method": "r²SCAN", "program": "dft", "energy_above_hull_meV_per_atom": 0, "magnetic_order": "ferromagnetic"}, "notes_on_the_results": {"notes": ["With 2% less and more volume (steps of 0.02 in ln V), and the shape and atoms relaxed, in the same magnetic order, the pressure changes by +4.29 and −3.91 GPa, which is a bulk modulus of 205 GPa. Each 1% of volume changes a by 0.32% and c by 0.36%.", "The integral of the spin density's size, which is 2.13 μB per atom, changes by −0.61% when squeezed and by +0.60% when stretched, so d ln m/d ln V is 0.30. The net moment changes by −0.021 and +0.017 μB per formula unit."]}, "run_times": {"this_property": ["r²SCAN relaxation in a fixed cell, 5 runs (8 atoms, 864 k-points, spin-polarised): from 11 s (1 step) to 20 s (3 steps) on 16 vCPUs (AMD EPYC), summing to 79 s."]}}